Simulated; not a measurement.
{"material": "YIn₃ on InP(001)", "family": "metallic compounds on III–V and II–VI semiconductors", "design": {"semiconductor": "InP", "face": "(001)", "contact": "YIn3"}, "name": "YIn₃ on InP(001)", "semiconductor": "InP", "semiconductor_face": "(001)", "contact": "YIn3", "contact_structure": "relaxed from COD 1539399", "contact_space_group": "Pm-3m", "spin": "none, so any magnetic order is left out", "terminating_element": null, "segregated_element": null, "method": "Periodic cells of alternating semiconductor and contact, each with two interfaces and its own orientation of the contact, which takes the strain. The learned potential PET-MAD chose each cell's endings and arrangement. Our DFT code then relaxed all but the semiconductor's middle in r²SCAN (PAW, 480 eV). A barrier joins r²SCAN's Fermi level to the bulk's HSE06 band edges through the electrostatic potential in that middle, with spin–orbit coupling in the valence edge. It and the interface energy are means of the cell's two interfaces. The interface energy is against the bulk semiconductor and the strained contact, whose strain energy is the learned potential's, at the chemical potentials given, which are in the middle of any range that is left free, and against the pure element for any added atoms. That with no reservoir has each cell at the potentials that favour it least, of those that the two crystals allow. A relaxation has settled once its forces are under 0.12 eV/Å and the next step promises under 0.03 eV, or once they are under 0.35 eV/Å and two steps have gained under 0.03 eV.", "check_against_measurements": {"summary": "This method failed its comparison with measurements on such contacts. Against 47 published barriers of cleanly laid contacts on III–V crystals, nearly all pure metals and two on an antimony-covered face, it was 0.30 eV off (root mean square), and 0.19 eV too low on average. The difference between two contacts on one crystal was 0.22 eV off, which is worse than the 0.17 eV of predicting none, though the difference between two semiconductors under one metal did beat that. These compounds, the ordered alloys and interface energies are unchecked. So these values are this method's, and aren't known to be a real contact's.", "properties": {}}, "notes": ["every interface is clean and at 0 K; the search lets the outer 3 to 4 Å of each crystal mix, which for a reactive metal can take up most or all of the contact, as that may be only 11 Å thick", "the search is short and can miss the lowest arrangement, and the barriers have no image lowering or band bending", "the k-mesh is shifted to leave out the zone's centre, so states at a band's very edge aren't sampled; a negative barrier means that the Fermi level lies in the band, and its size is rough", "VASP supplied the band edges' small steps from the k-mesh to the true extrema, and the spin–orbit shift"], "caution": "Some of these results are doubtful; see the notes after them.", "electron_barrier_eV": -0.02, "hole_barrier_eV": 1.35, "hse06_band_gap_eV": 1.34, "interface_energy_J_per_m2": 0.2, "interface_energy_with_no_reservoir_J_per_m2": 0.9, "values_are": "means over the cells", "cells_without_a_result": 0, "barrier_standard_error_eV": 0.14, "barrier_standard_error_is": "from the 0.14 eV by which such a contact's cells usually scatter", "chemical_potentials_against_the_elements_eV": {"In": -0.36, "P": -0.4, "Y": -1.08}, "cells": [{"contact_face": "(100)", "contact_strains_percent": [1.2, 1.2], "area_angstrom2": 87.1, "formula": "In78P45Y18", "electron_barrier_eV": -0.02, "hole_barrier_eV": 1.35, "interface_energy_J_per_m2": 0.2, "rough_electron_barriers_at_the_semiconductors_upper_and_lower_faces_from_the_field_in_its_middle_eV": [-0.12, 0.09], "k_mesh": [4, 4, 1], "largest_force_eV_per_angstrom": 0.104, "relaxation_settled": true, "thickest_mixed_layer_angstrom": 1.6, "contact_atoms": 56, "contact_atoms_over_3.6_angstrom_from_the_semiconductors": 39, "structure_from_the_learned_potential": {"lattice_angstrom": [[4.174, 8.349, 0.0], [-8.349, 4.174, 0.0], [3.244, -0.193, 41.184]], "species": ["In", "In", "In", "In", "In", "In", "In", "In", "Y", "Y", "In", "In", "Y", "Y", "Y", "P", "P", "P", "P", "P", "In", "In", "In", "In", "In", "P", "P", "P", "P", "P", "In", "In", "In", "In", "In", "P", "P", "P", "P", "P", "In", "In", "In", "In", "In", "P", "P", "P", "P", "P", "In", "In", "In", "In", "In", "P", "P", "P", "P", "P", "In", "In", "In", "In", "In", "P", "P", "P", "P", "P", "In", "In", "In", "In", "In", "P", "P", "P", "P", "P", "In", "In", "In", "In", "In", "P", "P", "P", "P", "P", "In", "In", "In", "In", "In", "Y", "P", "P", "P", "P", "P", "Y", "In", "In", "Y", "Y", "Y", "In", "In", "In", "In", "In", "In", "In", "In", "In", "In", "In", "In", "In", "In", "Y", "Y", "Y", "Y", "In", "In", "In", "In", "In", "In", "In", "In", "In", "In", "In", "In", "Y", "Y", "Y", "Y"], "cartesian_positions_angstrom": [[-3.94, 4.866, -15.955], [-2.018, 9.341, -15.932], [-0.876, 5.935, -15.908], [-5.126, 8.13, -15.922], [-7.319, 3.932, -15.905], [-2.855, 1.823, -15.87], [2.16, 7.014, -15.794], [0.122, 2.911, -15.739], [-5.867, 5.85, -13.752], [-0.194, 8.112, -13.733], [-3.472, 8.203, -13.366], [-5.476, 2.767, -13.368], [-2.043, 4.42, -13.293], [3.397, 8.628, -13.296], [1.587, 4.991, -13.292], [-2.972, 1.902, -12.724], [0.395, 2.516, -12.077], [-4.586, 10.343, -12.008], [-3.976, 6.036, -11.809], [-0.214, 6.267, -11.758], [-2.229, 10.421, -10.698], [-1.838, 2.143, -10.418], [-6.146, 6.277, -10.288], [1.923, 6.24, -10.224], [-2.114, 6.304, -10.09], [-6.295, 4.092, -8.984], [2.111, 8.409, -8.915], [-2.119, 8.5, -8.891], [-2.075, 4.112, -8.814], [-6.241, 8.332, -8.782], [-0.009, 8.407, -7.422], [-4.25, 4.125, -7.424], [-4.15, 8.369, -7.329], [0.028, -0.01, -7.415], [0.009, 4.149, -7.316], [-4.179, 2.09, -5.902], [-4.17, 6.228, -5.939], [-4.173, 10.46, -5.9], [0.003, 2.049, -5.9], [0.001, 6.296, -5.942], [2.087, 6.262, -4.428], [-2.087, 2.087, -4.428], [-2.087, 6.262, -4.428], [-2.087, 10.436, -4.428], [-6.262, 6.262, -4.428], [2.087, 8.349, -2.952], [-2.087, 4.174, -2.952], [-2.087, 8.349, -2.952], [-6.262, 4.174, -2.952], [2.087, 4.174, -2.952], [-4.174, 8.349, -1.476], [0.0, 0.0, -1.476], [0.0, 4.174, -1.476], [0.0, 8.349, -1.476], [-4.174, 4.174, -1.476], [-4.174, 10.436, 0.0], [0.0, 2.087, 0.0], [0.0, 6.262, 0.0], [-4.174, 2.087, 0.0], [-4.174, 6.262, 0.0], [-2.087, 6.262, 1.476], [-2.087, 10.436, 1.476], [-6.262, 6.262, 1.476], [2.087, 6.262, 1.476], [-2.087, 2.087, 1.476], [-2.087, 8.349, 2.952], [-6.262, 4.174, 2.952], [2.087, 4.174, 2.952], [2.087, 8.349, 2.952], [-2.087, 4.174, 2.952], [0.0, 4.174, 4.428], [0.0, 8.349, 4.428], [-4.174, 4.174, 4.428], [-4.174, 8.349, 4.428], [0.0, 0.0, 4.428], [-0.03, 6.252, 5.915], [-4.206, 2.068, 5.906], [-4.14, 6.278, 5.928], [-4.175, 10.44, 5.93], [0.025, 2.092, 5.936], [-6.219, 6.298, 7.386], [2.06, 6.292, 7.327], [-2.11, 2.111, 7.325], [-2.075, 6.181, 7.446], [-2.102, 10.437, 7.418], [-6.014, 4.229, 8.85], [-2.017, 8.287, 8.888], [-2.248, 4.083, 8.93], [2.102, 8.365, 8.91], [2.035, 4.256, 8.972], [-8.086, 4.229, 10.196], [-0.055, 9.339, 10.255], [-0.196, 3.746, 10.329], [-4.07, 8.298, 10.328], [-4.186, 3.857, 10.797], [1.818, 6.461, 10.947], [-3.822, 10.494, 11.763], [0.12, 1.833, 12.02], [-0.481, 5.584, 12.097], [-4.803, 7.12, 12.441], [1.071, 8.648, 12.543], [-1.066, 10.267, 13.408], [-2.016, 2.599, 13.608], [-5.995, 4.916, 13.625], [-2.794, 5.645, 13.664], [1.124, 3.752, 13.773], [3.515, 7.967, 13.837], [-3.981, 8.9, 14.112], [0.242, 6.936, 14.254], [-4.007, 3.707, 16.028], [-1.878, 7.941, 16.05], [0.226, 1.686, 16.102], [2.332, 5.807, 16.106], [-5.03, 6.765, 16.146], [-2.852, 11.075, 16.152], [1.327, 9.11, 16.189], [-0.876, 4.679, 16.198], [0.227, 6.868, 18.383], [-3.939, 8.946, 18.414], [-1.861, 2.689, 18.465], [-6.026, 4.778, 18.416], [1.286, 3.739, 18.438], [-2.896, 5.819, 18.401], [3.376, 7.897, 18.412], [-0.825, 9.984, 18.432], [2.327, 5.829, 20.684], [-1.863, 7.892, 20.691], [0.218, 1.631, 20.691], [-3.93, 3.733, 20.695], [-0.8, 4.798, 20.702], [-4.968, 6.833, 20.696], [1.267, 8.921, 20.72], [-2.917, 11.047, 20.715], [0.242, 6.859, 23.075], [-3.963, 8.951, 23.065], [-1.841, 2.721, 22.995], [-6.022, 4.77, 23.022], [1.32, 3.701, 22.91], [-2.876, 5.819, 22.965], [3.342, 7.916, 22.99], [-0.846, 10.001, 22.935]]}, "structure_relaxed_in_r2scan": {"lattice_angstrom": [[4.174, 8.349, 0.0], [-8.349, 4.174, 0.0], [3.229, -0.236, 41.211]], "species": ["In", "In", "In", "In", "In", "In", "In", "In", "Y", "Y", "In", "In", "Y", "Y", "Y", "P", "P", "P", "P", "P", "In", "In", "In", "In", "In", "P", "P", "P", "P", "P", "In", "In", "In", "In", "In", "P", "P", "P", "P", "P", "In", "In", "In", "In", "In", "P", "P", "P", "P", "P", "In", "In", "In", "In", "In", "P", "P", "P", "P", "P", "In", "In", "In", "In", "In", "P", "P", "P", "P", "P", "In", "In", "In", "In", "In", "P", "P", "P", "P", "P", "In", "In", "In", "In", "In", "P", "P", "P", "P", "P", "In", "In", "In", "In", "In", "Y", "P", "P", "P", "P", "P", "Y", "In", "In", "Y", "Y", "Y", "In", "In", "In", "In", "In", "In", "In", "In", "In", "In", "In", "In", "In", "In", "Y", "Y", "Y", "Y", "In", "In", "In", "In", "In", "In", "In", "In", "In", "In", "In", "In", "Y", "Y", "Y", "Y"], "cartesian_positions_angstrom": [[-3.933, 4.863, -15.917], [-2.031, 9.419, -15.906], [-0.931, 6.002, -15.879], [-5.039, 8.134, -15.898], [-7.373, 4.015, -15.926], [-2.773, 1.82, -15.895], [2.14, 7.047, -15.768], [0.151, 3.006, -15.767], [-5.917, 5.896, -13.758], [-0.238, 8.164, -13.693], [-3.418, 8.155, -13.286], [-5.399, 2.876, -13.452], [-2.015, 4.429, -13.231], [3.388, 8.612, -13.256], [1.592, 5.016, -13.304], [-2.929, 1.91, -12.741], [0.381, 2.526, -12.045], [-4.596, 10.323, -11.994], [-4.015, 5.987, -11.807], [-0.21, 6.241, -11.725], [-2.172, 10.39, -10.794], [-1.844, 2.123, -10.404], [-6.137, 6.24, -10.285], [1.923, 6.226, -10.221], [-2.136, 6.303, -10.1], [-6.29, 4.054, -8.981], [2.1, 8.387, -8.883], [-2.126, 8.502, -8.893], [-2.083, 4.114, -8.8], [-6.246, 8.312, -8.775], [-0.025, 8.394, -7.426], [-4.251, 4.122, -7.422], [-4.146, 8.366, -7.34], [0.038, -0.026, -7.422], [0.008, 4.139, -7.322], [-4.181, 2.083, -5.891], [-4.174, 6.227, -5.924], [-4.174, 10.452, -5.884], [0.0, 2.041, -5.89], [0.0, 6.288, -5.928], [2.087, 6.262, -4.428], [-2.087, 2.087, -4.428], [-2.087, 6.262, -4.428], [-2.087, 10.436, -4.428], [-6.262, 6.262, -4.428], [2.087, 8.349, -2.952], [-2.087, 4.174, -2.952], [-2.087, 8.349, -2.952], [-6.262, 4.174, -2.952], [2.087, 4.174, -2.952], [-4.174, 8.349, -1.476], [0.0, 0.0, -1.476], [0.0, 4.174, -1.476], [0.0, 8.349, -1.476], [-4.174, 4.174, -1.476], [-4.174, 10.436, 0.0], [0.0, 2.087, 0.0], [0.0, 6.262, 0.0], [-4.174, 2.087, 0.0], [-4.174, 6.262, 0.0], [-2.087, 6.262, 1.476], [-2.087, 10.436, 1.476], [-6.262, 6.262, 1.476], [2.087, 6.262, 1.476], [-2.087, 2.087, 1.476], [-2.087, 8.349, 2.952], [-6.262, 4.174, 2.952], [2.087, 4.174, 2.952], [2.087, 8.349, 2.952], [-2.087, 4.174, 2.952], [0.0, 4.174, 4.428], [0.0, 8.349, 4.428], [-4.174, 4.174, 4.428], [-4.174, 8.349, 4.428], [0.0, 0.0, 4.428], [-0.034, 6.258, 5.897], [-4.202, 2.069, 5.896], [-4.138, 6.279, 5.91], [-4.173, 10.438, 5.911], [0.036, 2.092, 5.916], [-6.211, 6.299, 7.396], [2.057, 6.277, 7.323], [-2.092, 2.107, 7.326], [-2.073, 6.206, 7.449], [-2.104, 10.45, 7.424], [-6.004, 4.232, 8.846], [-2.003, 8.316, 8.892], [-2.245, 4.095, 8.883], [2.127, 8.341, 8.883], [2.045, 4.262, 8.944], [-8.097, 4.24, 10.188], [0.006, 9.363, 10.215], [-0.186, 3.781, 10.288], [-4.065, 8.323, 10.348], [-4.136, 3.921, 10.794], [1.849, 6.454, 10.981], [-3.756, 10.53, 11.776], [0.066, 1.875, 11.951], [-0.471, 5.58, 12.089], [-4.834, 7.08, 12.425], [1.025, 8.664, 12.556], [-1.131, 10.286, 13.418], [-2.054, 2.616, 13.504], [-6.008, 4.907, 13.764], [-2.818, 5.624, 13.664], [1.107, 3.703, 13.771], [3.51, 8.002, 13.857], [-4.004, 8.896, 14.081], [0.231, 6.905, 14.256], [-4.021, 3.686, 16.037], [-1.889, 7.918, 16.056], [0.256, 1.667, 16.132], [2.333, 5.802, 16.117], [-5.012, 6.81, 16.161], [-2.886, 11.032, 16.145], [1.366, 9.114, 16.181], [-0.891, 4.648, 16.187], [0.229, 6.876, 18.412], [-3.942, 8.913, 18.412], [-1.846, 2.676, 18.494], [-6.031, 4.774, 18.412], [1.278, 3.749, 18.439], [-2.892, 5.787, 18.402], [3.38, 7.885, 18.44], [-0.822, 9.992, 18.408], [2.343, 5.809, 20.696], [-1.89, 7.913, 20.691], [0.216, 1.655, 20.706], [-3.898, 3.7, 20.714], [-0.795, 4.806, 20.708], [-4.989, 6.812, 20.706], [1.233, 8.908, 20.739], [-2.888, 11.06, 20.722], [0.248, 6.841, 23.05], [-3.972, 8.955, 23.088], [-1.844, 2.702, 23.006], [-6.018, 4.78, 22.992], [1.308, 3.708, 22.934], [-2.882, 5.822, 22.985], [3.345, 7.913, 22.999], [-0.86, 10.003, 22.991]]}}], "notes_on_the_results": {"notes": ["at electron barriers under 0.09 eV the Fermi level is inside r²SCAN's own conduction band, whose electrons may hold the barrier up", "in its cell the two crystals have mixed, so the interface isn't abrupt: the barrier there is that of the mixed layer found, and not of the contact's own crystal and face, and the interface energy includes the heat of that reaction, as far as this thin cell and short search let it go", "the search could add or remove atoms at the chemical potentials given, as if from a reservoir, and the interface energy includes what that gained; had the two crystals been their only source, with pure elements left over, the same cells would give 0.90 J/m², or less if those elements reacted in turn"]}, "run_times": ["structure search with the learned potential PET-MAD (141 atoms): 1,203 s on 16 vCPUs (AMD EPYC).", "r²SCAN relaxation in our DFT code (141 atoms): 111 s on 16 vCPUs (AMD EPYC).", "r²SCAN single point in our DFT code (141 atoms): 303 s on 60 vCPUs (AMD EPYC)."]}